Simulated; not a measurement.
{"formula": "Ag2TeS3", "space_group": "Cmc2_1", "property": "spin–orbit splittings at the band edges", "method": {"name": "r²SCAN with spin–orbit coupling", "program": "dft", "known_error": "In our tests on 11 semiconductors with no atom heavier than tellurium, r²SCAN's split-off energies were typically 5% under the measured ones (in Carrier and Wei, arXiv:cond-mat/0403409), while its gaps are usually too narrow, and its spin splittings have had only one test against measurement (Sakano et al., arXiv:1205.3005)."}, "notes": ["The bands, and so the gap, were made self-consistent with spin–orbit coupling, with no atom moved.", "Coordinates of k are in the reciprocal axes of the conventional cell.", "The remaining notes are on the crystal's structure and ground state.", "r²SCAN+rVV10 puts Cu's and Ag's filled d levels too high, so such a compound's gap is typically 0.6 to 1.1 eV too narrow, and can close."], "caution": "The crystal's structure or ground state is in some doubt; see the notes after the results.", "structure": {"cell": {"a": 11.06, "b": 8.575, "c": 6.36}, "sites": [["Ag", "8b", 0.1581, 0.1452, 0], ["Te", "4a", 0, 0.2896, 0.4658], ["S", "4a", 0, 0.3168, 0.838], ["S", "8b", 0.1772, 0.1384, 0.4011]], "relaxed_in": "r²SCAN+rVV10", "starting_structure": "a calculated one from the Alexandria database"}, "values": {"r²SCAN_gap_without_the_coupling_eV": 1.66, "r²SCAN_gap_with_the_coupling_eV": 1.59, "valence_top_at": "near k = (0, 0.33, 0)", "conduction_bottom_at": "near k = (1, 0.08, 0.4)", "valence_spin_splitting_meV": 49, "conduction_spin_splitting_meV": 18}, "ground_state": {"method": "r²SCAN+rVV10", "program": "dft", "energy_above_hull_meV_per_atom": 56, "magnetic_order": "none"}, "notes_on_the_results": {"notes": ["Without the coupling, neither edge is a threefold level that lies clear of the other bands, so no split-off energy is given.", "Spins at the valence edge: the band's two branches lie 49 meV apart, with their spins along [1 0 0]. The edge is a valley away from the k-points at which time reversal makes them meet, so it has no linear coefficient. Of such points the band comes nearest to the edge at Γ, 77 meV lower, near which its branches part by 2αk, with α of 0.60 eV Å along [0 1 0], 0.21 along [1 0 0], and next to nothing at right angles to both.", "Spins at the conduction edge: the band's two branches lie 18 meV apart. The edge lies 0.120 Å⁻¹ from the zone-boundary point k = (1, 0, 0.5), where time reversal makes them meet, and 19 meV lower than the band there. That is more than the splitting, so the edge has been moved by something else, and no linear coefficient describes it.", "The remaining notes are on the crystal's structure and ground state.", "The crystal lies 56 meV per atom above another structure of this formula, a measured one (COD 1509712) in space group Cc."]}, "run_times": {"this_property": ["r²SCAN single point, 2 runs (12 atoms): 11 s (36 k-points) and 21 s (144 k-points) on 4 vCPUs (AMD EPYC).", "r²SCAN single point with band energies, 3 runs (12 atoms, 36 k-points): from 14 s (bands at 7 k-points) to 27 s (bands at 57 k-points) on 4 vCPUs (AMD EPYC), summing to 59 s.", "r²SCAN+SOC single point with band energies (12 atoms, 36 k-points, with a search for the band edges over many further k-points): 44 s on 16 vCPUs (AMD EPYC).", "Together these used 18 vCPU-minutes."]}}